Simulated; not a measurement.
{"formula": "TiRhCuZn", "space_group": "F-43m", "property": "orbital make-up of the electronic states", "method": {"name": "r²SCAN, with Löwdin's projections of the states", "program": "our DFT code", "known_error": "In our tests on 61 crystals, our DFT code and VASP agreed within 0.05 eV on a centre and 1 point on a share nine times in ten, but another choice of orbitals often changes a share by 10 to 60% of itself, and typically moves a centre by 0.1 eV, or by 0.3 for an early metal's d and 0.7 for a metal's p."}, "notes": ["Our DFT code projects the states on free atoms' orbitals, made orthogonal by Löwdin's method, and our own script averages over energy, so counts and shares are approximate.", "A shell's centre is the mean energy of the middle 80% of its filled states, over all its element's atoms, and its marks are the means around their 10% and 90% points. Its count includes its share of the bonds, so a formally empty shell has one too.", "In our tests against measurement (in arXiv:1505.05245 and arXiv:2007.11150), r²SCAN put the d states of Zn and Cd 1.6 to 3.2 eV too high.", "Energies are from the Fermi level, and states are counted down to −12 eV, or −17 for Ti 3d and Zn 3d. A shell may have gaps between its marks, so its centre is a mean and needn't be a level. Weight in a distant band can pull a mark far out, and the centre too.", "Densities of states are of both spins, and are converged to about 5%, except beside narrow peaks and in dips. Those at the Fermi level are averaged over about 0.1 eV, so beside a steep edge they take in its tail.", "The rest of the states lies in shells that aren't named, such as most elements' outer s, or in no orbital, as between the atoms. Most metals' empty p shells aren't projected on, so their neighbours' counts and shares take in part of that weight."], "values": {"filled_shells": {"Ti 3d": {"electrons_per_atom": 2.9, "centre_eV": -2.31, "lower_mark_eV": -5.1, "upper_mark_eV": -0.3}, "Rh 4d": {"electrons_per_atom": 8.5, "centre_eV": -2.93, "lower_mark_eV": -4.9, "upper_mark_eV": -1.6}, "Cu 3d": {"electrons_per_atom": 9.7, "centre_eV": -3.56, "lower_mark_eV": -4.4, "upper_mark_eV": -2.5}, "Zn 3d": {"electrons_per_atom": 10.0, "centre_eV": -7.3, "lower_mark_eV": -7.5, "upper_mark_eV": -6.7}}, "states_at_the_fermi_level_per_eV_per_atom": 0.82, "mean_states_per_eV_per_atom_in_ranges_from_the_fermi_level": {"−1.5 to 0 eV": 0.47, "−0.3 to 0 eV": 0.66, "0 to 0.3 eV": 0.86, "0 to 1.5 eV": 0.61}, "shares_at_the_fermi_level_percent": {"Ti 3d": 44, "Rh 4d": 21, "Cu 3d": 7, "the rest": 27}, "states_at_the_fermi_level_per_eV_per_atom_of_its_element": {"Ti 3d": 1.46, "Rh 4d": 0.69, "Cu 3d": 0.23, "Zn 3d": 0.013}}, "structure": {"cell": {"a": 6.022}, "sites": [["Ti", "4a", 0, 0, 0], ["Rh", "4c", 0.25, 0.25, 0.25], ["Cu", "4d", 0.75, 0.75, 0.75], ["Zn", "4b", 0.5, 0.5, 0.5]], "relaxed_in": "r²SCAN", "starting_structure": "a calculated one from the Open Quantum Materials Database"}, "ground_state": {"method": "r²SCAN", "program": "our DFT code", "energy_above_hull_meV_per_atom": 93, "magnetic_order": "none"}, "notes_on_the_results": {"notes": ["Within 1.5 eV of the Fermi level the density of states, per eV and atom and averaged over about 0.1 eV, is highest (1.68) at the upper end of that range. Within 1.5 eV of the Fermi level it is lowest (0.082) at +0.70 eV."]}, "run_times": {"this_property": ["Our DFT code, r²SCAN single point with density of states (4 atoms, 10×10×10 k-mesh, 19×19×19 k-mesh for the density of states): 11 s on 4 vCPUs (AMD EPYC)."]}}